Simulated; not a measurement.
{"material": "amorphous Si₆₉Zr₁₈Al₁₃ oxynitride with 58% N", "family": "silicate glasses and oxynitrides", "design": {"base": "Si", "second": "Zr", "second_percent": 18, "third": "Al", "third_percent": 13, "fourth": null, "fourth_percent": 0, "nitrogen": 58}, "nominal_atomic_percent": {"Al": 5.2, "N": 34.8, "O": 25.2, "Si": 27.6, "Zr": 7.2}, "method": "One cell of this glass, which learned potentials quenched from the melt and DFT then relaxed. One cell's values scatter about the glass's. Springs kept the hot anions from pairing. So fast a quench leaves more disorder than a real glass has, and the composition may really crystallise or unmix. VASP then calculated the cells in r²SCAN+rVV10 at one k-point, without spin. A cell counts as relaxed if no force is over 0.15 eV/Å. A learned potential proposes how the ions follow a strain or a field, and directions in which it slides are pinned. That can leave one cell's modulus a fifth too high. The moduli are Voigt's averages, an upper bound. Neighbours are counted within 1.32 times the cation's usual distance to its three nearest anions, and their means are over the cations. The mean bond length averages each kind of bond's median. The formation energy is from the elements' crystals and molecules, whose runs had their own cutoff and k-meshes, with no correction. The electrons' responses are plain r²SCAN's. The spectrum is of independent electrons on a finer mesh, with the empty bands raised by HSE06's shift. Tauc's line is fitted where α is 30,000 to 200,000 per cm, and no gap is given where it ends well below the cells' lowest transitions. The index is at 633 nm, from ε∞ in a finite field, with that spectrum's dispersion.", "check_against_measurements": {"summary": "Against measurements on dense films and bulk glasses of oxides and oxynitrides, this method's mean error, and its root-mean-square error in a change, were: density 1% low and 5% (45 cases); Young's modulus 18% low and 21% (29 cases); index 1% high and 3% (34 cases); dielectric constant κ 3% low and 37% (76 cases); Tauc gap 13% low and 23% (31 cases, and 1 with no value). Over amorphous materials of all sorts, they were 1% high and 2% for 50 bond lengths, and 1% high and 13% for 53 coordination numbers. No formation energy or thermal conductivity was compared.", "properties": {"density": {"bar": "met", "least_change_taken_as_resolved": "12%"}, "Young's modulus": {"bar": "missed, with an error in a change of 21% (23% among films), against a bar of 11% and 64% for predicting no change", "least_change_taken_as_resolved": "26%"}, "refractive index": {"bar": "missed, with an error in a change of 4.1% among films, against a bar of 3.5% and 19% for predicting no change", "least_change_taken_as_resolved": "7%"}, "dielectric constant κ": {"bar": "missed, with an error in a change of 37% (45% among films), against a bar of 15% and 90% for predicting no change", "least_change_taken_as_resolved": "57%"}, "Tauc gap": {"bar": "missed, with an error in a change of 23%, against a bar of 9% and 39% for predicting no change", "least_change_taken_as_resolved": "26%"}, "mean bond length": {"bar": "missed, with an error in a change of 2.7% among films, against a bar of 2% and 22% for predicting no change", "least_change_taken_as_resolved": "4%"}, "mean coordination number": {"bar": "missed, with an error in a change of 13% (15% among films), against a bar of 10% and 69% for predicting no change", "least_change_taken_as_resolved": "17%"}}}, "atoms_in_the_cell": {"Al": 5, "N": 35, "O": 25, "Si": 28, "Zr": 7}, "density_g_per_cm3": 3.343, "youngs_modulus_gpa": 177.715, "mean_coordination": 4.35, "mean_bond_length_angstrom": 1.845, "formation_energy_ev_per_atom": -1.92, "static_dielectric_constant": 9.22, "refractive_index": 1.969, "tauc_gap_ev": 3.555, "bulk_modulus_gpa": 130.616, "shear_modulus_gpa": 69.789, "electronic_dielectric_constant": 3.742, "hse06_gap_between_levels_at_gamma_ev": 3.321, "failures": [], "structure_from_the_learned_potential": {"cubic_cell_side_angstrom": 10.714, "positions_angstrom": {"Al": [[5.965, 0.915, 2.803], [7.329, 5.528, 8.037], [9.431, 2.658, 1.613], [0.65, 7.441, 8.038], [5.834, 2.797, 7.973]], "N": [[2.97, 3.444, 2.781], [9.612, 0.769, 1.375], [5.002, 1.717, 1.501], [7.267, 7.491, 7.986], [10.159, 1.845, 9.447], [2.283, 1.02, 2.51], [2.21, 8.625, 7.87], [0.08, 0.214, 7.206], [3.721, 6.374, 6.978], [5.832, 8.176, 4.025], [5.213, 0.105, 4.276], [1.17, 10.286, 0.146], [2.164, 1.177, 8.542], [8.44, 8.269, 5.187], [10.476, 7.041, 9.537], [3.028, 0.856, 5.513], [9.706, 9.837, 9.679], [0.586, 3.125, 7.169], [1.076, 5.856, 7.266], [2.679, 2.807, 0.182], [6.473, 10.16, 9.11], [1.136, 8.338, 2.387], [0.438, 3.379, 1.616], [5.737, 1.301, 6.828], [5.717, 4.613, 8.027], [8.66, 4.537, 8.986], [8.465, 5.901, 6.538], [0.528, 4.474, 9.765], [7.304, 1.959, 8.793], [2.923, 3.974, 8.363], [0.977, 9.992, 4.683], [4.019, 7.421, 1.532], [0.942, 2.235, 4.37], [8.258, 10.406, 7.085], [2.371, 4.483, 5.278]], "O": [[6.779, 2.098, 3.698], [2.286, 8.021, 10.57], [1.793, 7.298, 5.094], [4.17, 9.02, 6.178], [6.391, 5.625, 1.211], [10.473, 4.55, 5.054], [2.155, 5.505, 0.851], [8.068, 3.447, 5.603], [4.597, 5.267, 3.971], [3.953, 6.024, 9.719], [8.233, 2.88, 0.366], [9.928, 8.403, 7.259], [6.876, 7.77, 10.562], [6.966, 0.041, 1.493], [8.999, 6.014, 0.57], [9.056, 1.246, 4.717], [9.006, 8.828, 1.242], [4.767, 8.296, 8.714], [8.942, 3.338, 3.117], [7.572, 7.261, 2.54], [4.591, 2.86, 4.976], [4.116, 10.276, 0.144], [8.227, 9.834, 3.378], [4.686, 2.105, 9.262], [3.254, 8.99, 3.787]], "Si": [[8.403, 7.581, 6.718], [3.679, 3.982, 4.236], [0.506, 1.659, 8.09], [8.526, 10.262, 1.78], [3.104, 2.507, 9.264], [1.61, 8.484, 3.967], [9.798, 5.518, 9.865], [6.418, 8.452, 9.114], [0.964, 3.502, 5.512], [3.17, 6.646, 0.288], [3.451, 2.202, 1.659], [8.615, 2.853, 9.507], [1.406, 2.694, 2.79], [10.363, 0.452, 10.553], [6.958, 0.498, 7.805], [8.184, 2.512, 4.231], [4.159, 5.227, 8.282], [9.075, 4.655, 5.767], [4.712, 9.257, 4.609], [1.467, 4.067, 0.433], [3.804, 7.998, 7.442], [1.917, 0.796, 4.192], [1.238, 4.433, 8.192], [7.557, 6.701, 0.917], [4.739, 1.299, 5.444], [9.576, 9.953, 8.051], [2.275, 6.008, 6.054], [7.501, 8.353, 3.81]], "Zr": [[2.872, 9.225, 1.667], [5.964, 0.929, 10.527], [9.436, 10.197, 5.286], [5.383, 6.524, 2.702], [2.671, 10.019, 9.576], [1.944, 10.264, 6.579], [0.027, 8.371, 0.354]]}}, "structure_relaxed_by_dft": {"cubic_cell_side_angstrom": 10.677, "positions_angstrom": {"Al": [[5.907, 0.888, 2.761], [7.302, 5.544, 8.081], [9.362, 2.594, 1.57], [0.668, 7.415, 8.009], [5.809, 2.802, 7.857]], "N": [[2.95, 3.411, 2.746], [9.595, 0.727, 1.394], [5.023, 1.747, 1.431], [7.25, 7.511, 8.032], [10.148, 1.841, 9.433], [2.285, 0.986, 2.49], [2.208, 8.567, 7.863], [0.06, 0.225, 7.17], [3.72, 6.353, 6.944], [5.806, 8.123, 4.035], [5.155, 0.089, 4.219], [1.186, 10.224, 0.167], [2.191, 1.161, 8.499], [8.425, 8.239, 5.206], [10.453, 7.018, 9.503], [2.992, 0.837, 5.483], [9.684, 9.804, 9.657], [0.577, 3.105, 7.136], [1.082, 5.828, 7.238], [2.683, 2.779, 0.154], [6.495, 10.232, 9.158], [1.08, 8.28, 2.375], [0.406, 3.329, 1.564], [5.688, 1.262, 6.776], [5.715, 4.611, 7.993], [8.624, 4.534, 9.052], [8.478, 5.904, 6.611], [0.552, 4.455, 9.717], [7.344, 2.02, 8.588], [2.94, 3.946, 8.312], [0.938, 9.947, 4.663], [4.009, 7.381, 1.556], [0.908, 2.212, 4.33], [8.214, 10.319, 7.063], [2.33, 4.466, 5.228]], "O": [[6.69, 2.09, 3.666], [2.279, 7.988, 10.554], [1.755, 7.271, 5.09], [4.135, 9.012, 6.163], [6.434, 5.612, 1.202], [10.389, 4.525, 5.014], [2.169, 5.461, 0.848], [7.936, 3.539, 5.502], [4.584, 5.238, 3.974], [3.955, 6.036, 9.671], [8.065, 2.618, 0.295], [9.917, 8.381, 7.25], [6.84, 7.798, 10.591], [6.946, 0.037, 1.492], [9.032, 6.028, 0.617], [8.972, 1.3, 4.741], [8.927, 8.751, 1.23], [4.76, 8.361, 8.688], [8.835, 3.323, 3.031], [7.586, 7.206, 2.602], [4.541, 2.845, 4.968], [4.05, 10.181, 0.243], [8.199, 9.79, 3.389], [4.743, 2.122, 9.224], [3.205, 8.948, 3.776]], "Si": [[8.381, 7.59, 6.757], [3.64, 3.963, 4.205], [0.526, 1.641, 8.057], [8.491, 10.192, 1.784], [3.142, 2.481, 9.212], [1.556, 8.434, 3.948], [9.804, 5.51, 9.86], [6.409, 8.511, 9.15], [0.927, 3.481, 5.472], [3.174, 6.624, 0.302], [3.454, 2.176, 1.619], [8.617, 2.831, 9.408], [1.379, 2.656, 2.752], [10.359, 0.43, 10.534], [6.93, 0.497, 7.748], [8.088, 2.533, 4.187], [4.155, 5.212, 8.248], [8.994, 4.699, 5.716], [4.667, 9.207, 4.582], [1.477, 4.032, 0.417], [3.797, 7.971, 7.43], [1.882, 0.767, 4.169], [1.252, 4.408, 8.148], [7.587, 6.737, 0.956], [4.691, 1.273, 5.397], [9.55, 9.923, 8.033], [2.268, 5.981, 6.022], [7.473, 8.308, 3.847]], "Zr": [[2.85, 9.225, 1.662], [6.237, 1.194, 10.502], [9.397, 10.193, 5.261], [5.384, 6.476, 2.691], [2.709, 9.966, 9.554], [1.944, 10.201, 6.561], [0.032, 8.316, 0.384]]}}, "run_times": ["melt and quench on the learned potential PET-MAD-S 1.6 (with VASP's single points, to correct its pressure), 6 runs (95 to 100 atoms): 6,483 to 7,490 s each on 4 vCPUs (AMD EPYC).", "r²SCAN+rVV10 relaxation in VASP, 6 runs (95 to 100 atoms): 289 to 513 s each on 16 vCPUs (AMD EPYC, Intel Xeon).", "r²SCAN response to a field in VASP, 4 runs (95 to 100 atoms): 971 to 1,748 s each on 16 vCPUs (AMD EPYC, Intel Xeon).", "r²SCAN+rVV10 force constants in VASP, 4 runs (95 to 100 atoms): 353 to 645 s each on 16 vCPUs (AMD EPYC, Intel Xeon).", "r²SCAN+rVV10 elastic constants in VASP, 6 runs (95 to 100 atoms): 498 to 906 s each on 16 vCPUs (AMD EPYC, Intel Xeon).", "HSE06 levels in VASP, 4 runs (95 to 100 atoms): 108 to 212 s each on 16 vCPUs (AMD EPYC, Intel Xeon).", "r²SCAN optical spectrum in VASP, 4 runs (95 to 100 atoms): 356 to 750 s each on 16 vCPUs (Intel Xeon)."]}